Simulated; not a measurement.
{"formula": "AgIn12Ga6", "space_group": "R-3", "property": "Bader charges", "method": {"name": "r²SCAN, with Bader's analysis of the density", "program": "our DFT code", "known_error": "In our tests on over 100 crystals, our DFT code's and VASP's mean charges of an element differed by 0.01 e in the median, and by about 0.3 e at most, in perchlorates, where our DFT code's match a calculation with all the electrons."}, "notes": ["A Bader charge is not an oxidation state: in a salt it's usually smaller, and in an alloy it also counts how the atoms share the space.", "Our own script averages the atoms' charges, and gives any maximum of the density on a bond between two like atoms of a non-metal or metalloid to those atoms.", "Electrons between the atoms, as in an electride, count as an atom's unless the density has a maximum there."], "caution": "The crystal's structure or ground state is in some doubt; see the notes after the results.", "values": {"mean_charges_e": {"Ag": -0.31, "In": 0.11, "Ga": -0.17}, "mean_basin_volumes_Å3": {"Ag": 25.1, "In": 25.9, "Ga": 22.0}}, "structure": {"cell": {"a": 11.62, "c": 11.994}, "sites": [["Ag", "3a", 0, 0, 0], ["In", "18f", 0.0675, 0.4536, 0.6117], ["In", "18f", 0.0021, 0.8434, 0.2931], ["Ga", "18f", 0.0285, 0.2331, 0.4634]], "relaxed_in": "r²SCAN", "starting_structure": "a calculated one from the Alexandria database"}, "ground_state": {"method": "r²SCAN", "program": "our DFT code", "energy_above_hull_meV_per_atom": 80, "magnetic_order": "none"}, "notes_on_the_results": {"notes": ["The remaining notes are on the crystal's structure and ground state.", "The crystal's relaxation moved far from the starting structure.", "Started from a learned potential's guess instead, DFT relaxes the crystal into another form, with space group R-3 and 24.24 Å³ per atom, which is 13 meV per atom lower, and which the energy above the hull doesn't count."]}, "run_times": {"this_property": ["Our DFT code, r²SCAN single point with Bader charges (19 atoms, 196 k-points): 25 s on 16 vCPUs (Intel Xeon)."]}}